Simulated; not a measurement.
{"formula": "Al2SeO6", "space_group": "Pnnm", "property": "infrared spectrum", "method": {"name": "r²SCAN, from the harmonic vibrations at Γ and the Born charges", "program": "dft", "known_error": "In our tests of r²SCAN on 200 measured infrared and Raman lines of 41 crystals, half of the frequencies were within 1.6% and nine in ten within 7%, soft ones worst, but no intensity was compared with a measurement."}, "notes": ["By symmetry, the optical modes are 6Ag + 6B1g + 6B2g + 6B3g, seen in Raman spectra alone; 5B1u + 8B2u + 8B3u, seen in infrared spectra alone; and 6Au, seen in neither.", "Only a few kinds of bond are examined in naming a mode's motion, so it may also stretch others.", "The lines are at their harmonic, transverse frequencies. Stability away from Γ wasn't calculated. Intensities are areas, averaged over directions and for a mole of the formula as it's written. A relative one has the largest as 100, and is null where symmetry forbids the line. Brackets give the direction of the field that is absorbed. Only the main shares of the kinetic energy are given.", "The remaining notes are on the crystal's structure and ground state.", "The gap in r²SCAN is typically 20 to 30% too narrow, by our tests."], "structure": {"cell": {"a": 4.474, "b": 4.775, "c": 7.928}, "sites": [["Al", "4e", 0, 0, 0.1912], ["Se", "2c", 0, 0.5, 0], ["O", "4g", 0.1995, 0.1852, 0], ["O", "8h", 0.2257, 0.6632, 0.163]], "relaxed_in": "r²SCAN", "starting_structure": "a calculated one from the Alexandria database"}, "values": {"infrared_active_lines": 21, "strongest_line_cm-1": 527, "its_intensity_km_per_mol": 1412, "total_intensity_km_per_mol": 6792, "highest_polar_longitudinal_frequency_cm-1": 879, "lines": [{"frequency_cm-1": 172, "symmetry": "B3g", "relative_intensity": null, "raman_active": true, "kinetic_energy": "O 68%, Al 32%"}, {"frequency_cm-1": 181, "symmetry": "B2u (∥ b)", "relative_intensity": 0, "raman_active": false, "kinetic_energy": "Se 73%, O 22%"}, {"frequency_cm-1": 199, "symmetry": "B3u (∥ a)", "relative_intensity": 0, "raman_active": false, "kinetic_energy": "Se 53%, O 27%, Al 19%"}, {"frequency_cm-1": 250, "symmetry": "B2g", "relative_intensity": null, "raman_active": true, "kinetic_energy": "O 72%, Al 28%"}, {"frequency_cm-1": 272, "symmetry": "Au", "relative_intensity": null, "raman_active": false, "kinetic_energy": "Se 68%, O 20%"}, {"frequency_cm-1": 304, "symmetry": "B3g", "relative_intensity": null, "raman_active": true, "kinetic_energy": "O 52%, Al 48%"}, {"frequency_cm-1": 309, "symmetry": "B2g", "relative_intensity": null, "raman_active": true, "kinetic_energy": "O 71%, Al 29%"}, {"frequency_cm-1": 311, "symmetry": "B3u (∥ a)", "relative_intensity": 4, "raman_active": false, "kinetic_energy": "Al 51%, Se 41%"}, {"frequency_cm-1": 320, "symmetry": "B2u (∥ b)", "relative_intensity": 17, "raman_active": false, "kinetic_energy": "O 49%, Al 47%"}, {"frequency_cm-1": 340, "symmetry": "Au", "relative_intensity": null, "raman_active": false, "kinetic_energy": "Al 72%, O 22%"}, {"frequency_cm-1": 368, "symmetry": "B3u (∥ a)", "relative_intensity": 6, "raman_active": false, "kinetic_energy": "O 88%"}, {"frequency_cm-1": 388, "symmetry": "B1g", "relative_intensity": null, "raman_active": true, "kinetic_energy": "Al 54%, O 46%"}, {"frequency_cm-1": 389, "symmetry": "Au", "relative_intensity": null, "raman_active": false, "kinetic_energy": "O 93%"}, {"frequency_cm-1": 397, "symmetry": "B2u (∥ b)", "relative_intensity": 2, "raman_active": false, "kinetic_energy": "O 95%"}, {"frequency_cm-1": 402, "symmetry": "B1u (∥ c)", "relative_intensity": 62, "raman_active": false, "kinetic_energy": "O 68%, Se 32%"}, {"frequency_cm-1": 409, "symmetry": "Ag", "relative_intensity": null, "raman_active": true, "kinetic_energy": "Al 77%, O 23%", "motion": "stretches Al–O"}, {"frequency_cm-1": 414, "symmetry": "B2g", "relative_intensity": null, "raman_active": true, "kinetic_energy": "Al 88%", "motion": "stretches Al–O"}, {"frequency_cm-1": 431, "symmetry": "B3u (∥ a)", "relative_intensity": 16, "raman_active": false, "kinetic_energy": "O 70%, Al 20%", "motion": "stretches Al–O"}, {"frequency_cm-1": 436, "symmetry": "B1u (∥ c)", "relative_intensity": 41, "raman_active": false, "kinetic_energy": "Al 73%, Se 18%", "motion": "stretches Al–O"}, {"frequency_cm-1": 447, "symmetry": "B2g", "relative_intensity": null, "raman_active": true, "kinetic_energy": "O 69%, Al 31%", "motion": "stretches Al–O"}, {"frequency_cm-1": 450, "symmetry": "Ag", "relative_intensity": null, "raman_active": true, "kinetic_energy": "O 90%"}, {"frequency_cm-1": 453, "symmetry": "B3g", "relative_intensity": null, "raman_active": true, "kinetic_energy": "O 77%, Al 23%", "motion": "stretches Al–O"}, {"frequency_cm-1": 453, "symmetry": "Ag", "relative_intensity": null, "raman_active": true, "kinetic_energy": "O 91%"}, {"frequency_cm-1": 460, "symmetry": "B3g", "relative_intensity": null, "raman_active": true, "kinetic_energy": "Al 87%", "motion": "stretches Al–O"}, {"frequency_cm-1": 467, "symmetry": "B1g", "relative_intensity": null, "raman_active": true, "kinetic_energy": "O 100%"}, {"frequency_cm-1": 470, "symmetry": "B2u (∥ b)", "relative_intensity": 31, "raman_active": false, "kinetic_energy": "Al 65%, Se 23%", "motion": "stretches Al–O"}, {"frequency_cm-1": 505, "symmetry": "B1u (∥ c)", "relative_intensity": 54, "raman_active": false, "kinetic_energy": "O 84%, Se 15%"}, {"frequency_cm-1": 518, "symmetry": "Au", "relative_intensity": null, "raman_active": false, "kinetic_energy": "O 100%"}, {"frequency_cm-1": 521, "symmetry": "B2g", "relative_intensity": null, "raman_active": true, "kinetic_energy": "O 81%, Al 19%", "motion": "stretches Al–O and Se–O"}, {"frequency_cm-1": 527, "symmetry": "B2u (∥ b)", "relative_intensity": 100, "raman_active": false, "kinetic_energy": "O 52%, Se 32%, Al 16%", "motion": "stretches Se–O and Al–O"}, {"frequency_cm-1": 529, "symmetry": "B1g", "relative_intensity": null, "raman_active": true, "kinetic_energy": "O 85%, Al 15%"}, {"frequency_cm-1": 543, "symmetry": "B3u (∥ a)", "relative_intensity": 22, "raman_active": false, "kinetic_energy": "Al 50%, O 35%", "motion": "stretches Al–O"}, {"frequency_cm-1": 567, "symmetry": "B2u (∥ b)", "relative_intensity": 1, "raman_active": false, "kinetic_energy": "O 65%, Al 30%", "motion": "stretches Al–O"}, {"frequency_cm-1": 594, "symmetry": "B1u (∥ c)", "relative_intensity": 0, "raman_active": false, "kinetic_energy": "O 100%"}, {"frequency_cm-1": 609, "symmetry": "Ag", "relative_intensity": null, "raman_active": true, "kinetic_energy": "O 97%"}, {"frequency_cm-1": 637, "symmetry": "B3g", "relative_intensity": null, "raman_active": true, "kinetic_energy": "O 99%", "motion": "stretches Se–O"}, {"frequency_cm-1": 638, "symmetry": "B3u (∥ a)", "relative_intensity": 42, "raman_active": false, "kinetic_energy": "O 89%", "motion": "stretches Se–O"}, {"frequency_cm-1": 661, "symmetry": "Au", "relative_intensity": null, "raman_active": false, "kinetic_energy": "O 83%", "motion": "stretches Al–O"}, {"frequency_cm-1": 665, "symmetry": "B1g", "relative_intensity": null, "raman_active": true, "kinetic_energy": "O 90%", "motion": "stretches Al–O"}, {"frequency_cm-1": 683, "symmetry": "B3g", "relative_intensity": null, "raman_active": true, "kinetic_energy": "O 91%", "motion": "stretches Al–O"}, {"frequency_cm-1": 687, "symmetry": "Ag", "relative_intensity": null, "raman_active": true, "kinetic_energy": "O 100%", "motion": "stretches Se–O"}, {"frequency_cm-1": 694, "symmetry": "B3u (∥ a)", "relative_intensity": 32, "raman_active": false, "kinetic_energy": "O 47%, Se 30%, Al 24%", "motion": "stretches Al–O and Se–O"}, {"frequency_cm-1": 707, "symmetry": "B2u (∥ b)", "relative_intensity": 19, "raman_active": false, "kinetic_energy": "O 68%, Se 24%", "motion": "stretches Se–O"}, {"frequency_cm-1": 712, "symmetry": "B1g", "relative_intensity": null, "raman_active": true, "kinetic_energy": "O 99%", "motion": "stretches Se–O"}, {"frequency_cm-1": 743, "symmetry": "B1u (∥ c)", "relative_intensity": 21, "raman_active": false, "kinetic_energy": "O 98%", "motion": "stretches Al–O"}, {"frequency_cm-1": 752, "symmetry": "B2g", "relative_intensity": null, "raman_active": true, "kinetic_energy": "O 94%", "motion": "stretches Al–O"}, {"frequency_cm-1": 761, "symmetry": "Au", "relative_intensity": null, "raman_active": false, "kinetic_energy": "O 83%, Se 17%", "motion": "stretches Se–O"}, {"frequency_cm-1": 775, "symmetry": "Ag", "relative_intensity": null, "raman_active": true, "kinetic_energy": "O 99%", "motion": "stretches Se–O and Al–O"}, {"frequency_cm-1": 776, "symmetry": "B3u (∥ a)", "relative_intensity": 10, "raman_active": false, "kinetic_energy": "O 95%", "motion": "stretches Se–O and Al–O"}, {"frequency_cm-1": 782, "symmetry": "B2u (∥ b)", "relative_intensity": 0, "raman_active": false, "kinetic_energy": "O 94%", "motion": "stretches Al–O and Se–O"}, {"frequency_cm-1": 842, "symmetry": "B1g", "relative_intensity": null, "raman_active": true, "kinetic_energy": "O 81%, Al 19%", "motion": "stretches Al–O"}]}, "ground_state": {"method": "r²SCAN", "program": "dft", "energy_above_hull_meV_per_atom": 38, "magnetic_order": "none"}, "notes_on_the_results": {"notes": ["The Born charges, as means over directions and each element's atoms, are 3.09 for Al, 4.68 for Se and −1.81 for O. A line's dipole needn't follow from the mean Born charges, since their principal values run from −2.53 to −1.19 for O."]}, "run_times": {"this_property": ["r²SCAN DFPT Γ-point phonons, permittivity and Born charges with their ground state (18 atoms, 75 k-points, further k-points of its own for the field's response): 29 s on 16 vCPUs (AMD EPYC)."]}}